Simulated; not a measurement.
{"material": "perovskite CaTiO₃, as a (001) film at +3% biaxial strain", "wanted": "its permittivity, soft modes and gap, as a capacitor's dielectric", "series": ["perovskite ATiO₃, as a (001) film at +3% biaxial strain: A changes", "perovskite CaTiO₃, as a (001) film under biaxial strain: the strain changes", "perovskite CaMO₃, as a (001) film at +3% biaxial strain: M changes"], "method": "Plane-wave PAW DFT in VASP 6.6.1 (a patched build, r10), at 0 K and without spin, in a neutral periodic cell, Ca₄Ti₄O₁₂. It has a cutoff of 600 eV, mostly the GW potentials, a correction for Pulay stress, and 16 k-points, moved a quarter of a step off Γ. The learned potential PET-MAD searched for distortions from 34 shaken starts, in 2 orientations, and PBEsol relaxed its lowest 3 minima and went on from the lowest. Each functional relaxed the atoms and the lattice itself, and went on downhill wherever a vibration at Γ was unstable, alone or with a strain, whose stiffness was taken from the learned potential. So only distortions with this cell's period were tried. The film is a bulk cell with no surfaces, which can stretch and shear out of its plane. Its strain is counted from the stress-free cell's lattice in the same functional, made cubic at its own volume, and is positive in tension. Force constants are by central differences: along all 57 directions in PBEsol, and along the soft and polar ones (13 in r²SCAN+rVV10 and 12 in the LDA) in the others, with PBEsol's between the rest. Optical permittivities and Born charges are by perturbation theory, which VASP doesn't have for meta-GGAs. So each permittivity that is labelled r²SCAN+rVV10 has that functional's structure and forces, but PBEsol's optical part and Born charges on that structure. For fields of 1 MV/cm, the atoms are relaxed at fixed strain under the field's forces on their zero-field Born charges, with the symmetry that the field leaves. Gaps are on a finer mesh through Γ. A hybrid's is for the r²SCAN+rVV10 structure, as PBEsol's gap there plus the hybrid's change from it on a coarse mesh. The dielectric-dependent hybrid is PBE0 with its share of exact exchange set to 1 over PBEsol's mean optical permittivity there.", "definitions": "Permittivities are relative and at fixed strain, for one domain with classical ions at 0 K, and have no part from moving walls, hopping defects or carriers. a, b and c are the conventional axes of the ideal perovskite structure, as this cell deforms them. Where it shears them, values along a, b and c are along the three perpendicular directions that lie nearest to them. A mean is a third of the trace. A numerical range is for every force constant being 0.1 eV/Å² stiffer or softer, and a permittivity is given as over a value where a direction that carries a dipole is too flat to resolve. The permittivity between two fields is the change in electric displacement over the change in field, each applied to the relaxed cell. An axis's soft mode is the lowest transverse vibration that gives at least a tenth of the ions' permittivity along it, or else the one that gives most. Where several give about a tenth, a slight change in the forces can change which that is. Even with no strain, a film's plane can split equal vibrations, and so their share. A negative frequency is an imaginary one. A polar distortion is one that allows a polarisation which the ions on their ideal sites wouldn't, and may be only a dopant's off-centring. Shifts are from the nearest ideal sites, less the anions' mean shift. Their polarisation has no part from the electrons, and includes that of the atoms that move around a dopant or vacancy, which isn't ferroelectricity. Space groups hold within 0.012 Å, and coordinations are Hoppe's effective ones. A cell's framework is the bonds of the cations on Ti's sites, up to 1.3 times each one's mean length. The cell counts as its phase while it keeps most of the ideal framework's bonds, gains few others, and keeps roughly its shape, so it may be tilted, distorted, or rebuilt around a dopant.", "known_errors": ["Against measurements, where the first method is judged by marks that were set beforehand. In these checks alone, a cell with any polar distortion counts as having a 1/ε of 0, since none of the measured crystals is ferroelectric.", "1/ε of titanates and KTaO₃ at room temperature, in r²SCAN+rVV10, PBEsol and the LDA: 5 values are off by a mean 46%, 61% and 32%, or with signs −43%, −61% and −12% (mark 20%). That misses. Scored again afterwards, with each polar cell's own permittivity: 5 values are off by a mean 36%, 42% and 32%, or with signs −33%, −41% and −12%.", "1/ε of rutile, titanates and BaZrO₃ under 50 K, in r²SCAN+rVV10, PBEsol and the LDA: 6 values are off by a mean 32%, 49% and 31%, or with signs −27%, −49% and −2.7% (mark 20%). That misses.", "1/ε between undoped oxides or their axes, in r²SCAN+rVV10, PBEsol and the LDA: 20 changes are off by 23%, 24% and 26% of their mean size (mark 50%); the sign is right in 20, 20 and 20 of 20 (mark 80%). That passes. Scored again afterwards, with each polar cell's own permittivity: 20 changes are off by 24%, 26% and 26% of their mean size; the sign is right in 20, 19 and 20 of 20.", "Whether a crystal, alloy or strained film is ferroelectric when cold, in r²SCAN+rVV10, PBEsol and the LDA: it's right in 17, 15 and 17 of 19 (mark 80%). That passes.", "Anatase's soft mode under strain, with no measurement on strained rutile, in r²SCAN+rVV10, PBEsol and the LDA: 3 changes are off by 113%, 121% and 62% of their mean size (mark 50%); the sign is right in 3, 3 and 3 of 3 (mark 100%). That misses.", "SrTiO₃'s permittivity between ±1 MV/cm at room temperature, from a fit that is probably extrapolated, and which of two directions in rutile a field lowers more, in r²SCAN+rVV10, PBEsol and the LDA: 1 value is off by 39%, 54% and 17%, or with signs 39%, 54% and 17% (mark 30%); the sign is right in 1, 1 and 1 of 1 (mark 100%). That misses.", "Undoped oxides' soft modes at room temperature, in r²SCAN+rVV10, PBEsol and the LDA: 11 values are off by a mean 17%, 27% and 15%, or with signs −14%, −27% and −9% (mark 15%). That misses.", "Lattice constants from rutile to RuO₂, IrO₂ and SnO₂, in r²SCAN+rVV10, PBEsol and the LDA: 6 changes are off by 10%, 17% and 16% of their mean size (mark 20%); the sign is right in 6, 6 and 6 of 6 (mark 100%). That passes.", "Undoped oxides' lattice constants at room temperature, in r²SCAN+rVV10, PBEsol and the LDA: 12 values are off by a mean 0.2%, 0.3% and 1.2%, or with signs −0.2%, −0.3% and −1.2% (mark 0.5%). That passes.", "Undoped oxides' optical permittivity, which for the first method is PBEsol's on its structure, in r²SCAN+rVV10, PBEsol and the LDA: 7 values are off by a mean 15%, 16% and 15%, or with signs 15%, 16% and 15% (mark 10%). That misses.", "Undoped oxides' gaps, mostly optical ones, in HSE06, the dielectric-dependent hybrid, r²SCAN+rVV10, PBEsol and the LDA: 18 values are off by a mean 8%, 6%, 29%, 42% and 40%, or with signs −2.6%, 3.0%, −29%, −42% and −40% (mark 10%); 11 changes are off by 38%, 20%, 38%, 48% and 43% of their mean size (mark 50%); the sign is right in 10, 11, 10, 9 and 10 of 11 (mark 80%). That passes.", "Undoped CaTiO₃'s permittivity in r²SCAN+rVV10 is about 290 to 590 along its axes, against a measured 170 at room temperature (quoted by Železný and others).", "A ferroelectric cell's permittivity is that of one frozen domain. So a dopant or strain that makes it more polar can lower it here, and yet raise it at room temperature, by bringing the Curie point nearer. No such permittivity has a check against measurements.", "A finer k-mesh moved a soft mode's force constant by up to 0.1 eV/Å² in rutile, anatase and SrTiO₃, which is about 3% of a permittivity of 100, and 30% of one of 1,000. Equivalent axes can differ by as much. Four cases were repeated whole on finer meshes, which moved their gaps by under 1%.", "In the first 63 repeats in Quantum ESPRESSO, with other potentials, PBEsol's 1/ε differed by a median 3%. Soft crystals differed more: KTaO₃'s permittivity was about 330 here and 2,500 there, and BaO's 109 and 75.", "The learned potential slightly favours polar forms. Of the first 135 cells that were searched again from another seed, two ended lower, by 1 and 4 meV per formula unit. "], "doubts": ["Some of these results are doubtful; see the notes after them."], "static_permittivity_normal_to_the_film": {"r²SCAN+rVV10": 56.9, "PBEsol": 58.9, "LDA": 54.2}, "static_permittivity_along_a_b_c": {"r²SCAN+rVV10": [44.9, 44.9, 56.9], "PBEsol": [42.6, 42.6, 58.9], "LDA": [52.3, 52.3, 54.2]}, "mean_static_permittivity": {"r²SCAN+rVV10": 48.9, "PBEsol": 48.0, "LDA": 52.9}, "principal_static_permittivities": {"r²SCAN+rVV10": [36.1, 53.7, 56.9], "PBEsol": [36.4, 48.8, 58.9], "LDA": [44.6, 54.2, 60.0]}, "optical_permittivity_along_a_b_c": {"PBEsol on the r²SCAN+rVV10 structure": [5.55, 5.55, 5.97], "PBEsol": [5.51, 5.51, 5.93], "LDA": [5.72, 5.72, 6.07]}, "normal to the film": {"static_permittivity's_numerical_range": {"r²SCAN+rVV10": [55.6, 58.2], "PBEsol": [57.5, 60.3], "LDA": [53.1, 55.4]}, "permittivity_between_fields_of_±1_MV_per_cm": {"r²SCAN+rVV10": 56.3, "PBEsol": 58.2, "LDA": 53.8}, "polarisation_gained_in_each_field_uC_per_cm2": {"r²SCAN+rVV10": [4.9, 4.9], "PBEsol": [5.06, 5.06], "LDA": [4.68, 4.68]}, "energy_stored_in_each_field_J_per_cm3": {"r²SCAN+rVV10": [2.42, 2.42], "PBEsol": [2.5, 2.5], "LDA": [2.33, 2.33]}}, "soft_mode_along_a_b_c_per_cm": {"r²SCAN+rVV10": [132, 132, 157], "PBEsol": [213, 213, 150], "LDA": [172, 172, 161]}, "its_share_of_the_ions'_permittivity": {"r²SCAN+rVV10": [0.11, 0.11, 0.15], "PBEsol": [0.2, 0.2, 0.22], "LDA": [0.15, 0.15, 0.19]}, "the_cell's_lowest_and_highest_optical_vibration_per_cm": {"PBEsol": [114, 787]}, "gap_eV": {"r²SCAN+rVV10": 3.19, "PBEsol": 2.83, "LDA": 2.75, "HSE06": 4.37, "dielectric-dependent hybrid": 4.42}, "dielectric-dependent_hybrid's_share_of_exact_exchange": 0.176, "space_group": {"r²SCAN+rVV10": "Pmn2_1, with a polar distortion", "PBEsol": "Pmn2_1, with a polar distortion", "LDA": "Pmn2_1, with a polar distortion"}, "a_b_c_A": {"r²SCAN+rVV10": [3.923, 3.923, 3.741], "PBEsol": [3.918, 3.918, 3.734], "LDA": [3.88, 3.88, 3.695]}, "angles_deg": {"r²SCAN+rVV10": [90.0, 90.0, 90.0], "PBEsol": [90.0, 90.0, 90.0], "LDA": [90.0, 90.0, 90.0]}, "volume_per_formula_unit_A3": {"r²SCAN+rVV10": 57.57, "PBEsol": 57.32, "LDA": 55.63}, "mean_polar_shift_of_Ti_along_a_b_c_A": {"r²SCAN+rVV10": [-0.124, -0.124, 0.0], "PBEsol": [-0.129, -0.129, 0.0], "LDA": [-0.108, -0.108, 0.0]}, "polarisation_of_the_ions'_shifts_by_formal_charges_uC_per_cm2": {"r²SCAN+rVV10": 24.9, "PBEsol": 26.3, "LDA": 22.2}, "mean_angle_at_the_anions_that_join_octahedra_deg": {"r²SCAN+rVV10": 153.9, "PBEsol": 153.3, "LDA": 153.0}, "as_a_film": {"normal_along_a_b_c": [0.0, 0.0, 1.0], "mean_stress_in_the_plane_GPa": {"r²SCAN+rVV10": 7.1, "PBEsol": 6.5, "LDA": 8.2}, "energy_over_the_stress-free_cell_meV_per_formula_unit": {"r²SCAN+rVV10": 85.4, "PBEsol": 76.5, "LDA": 97.3}}, "what_explains_them_in_r²SCAN+rVV10": {"by_element": {"Ca": {"mean_bond_A": 2.492, "shortest_bond_A": 2.302, "coordination": 7.6, "largest_shift_A": 0.29, "mean_PBEsol_born_charge_along_a_b_c_e": [2.5, 2.5, 2.4]}, "Ti": {"mean_bond_A": 1.938, "shortest_bond_A": 1.869, "coordination": 5.3, "largest_shift_A": 0.18, "mean_PBEsol_born_charge_along_a_b_c_e": [5.76, 5.76, 6.75]}, "O": {"largest_shift_A": 0.45, "mean_PBEsol_born_charge_along_a_b_c_e": [-2.76, -2.76, -3.05]}}, "framework's_bonds": {"ideal": 24, "lost": 0, "new": 0}, "valence_edge": {"over_the_mean_potential_at_the_oxygen_cores_eV": 121.81, "elements'_shares": {"O": 0.96}}, "conduction_edge": {"over_the_mean_potential_at_the_oxygen_cores_eV": 125.01, "elements'_shares": {"Ti": 0.9, "O": 0.09}}}, "changes": {"from": "perovskite CaTiO₃, as a (001) film at 0% biaxial strain", "1000 over the static permittivity normal to the film": {"r²SCAN+rVV10": 15.6, "PBEsol": 16.3, "LDA": 13.4, "methods_agree_on_the_sign": "yes"}, "1000 over the mean static permittivity": {"r²SCAN+rVV10": 18.2, "PBEsol": 19.9, "LDA": 13.7, "methods_agree_on_the_sign": "yes"}, "the permittivity between fields of ±1 MV/cm normal to the film": {"r²SCAN+rVV10": -132.7, "PBEsol": -147.8, "LDA": -91.2, "methods_agree_on_the_sign": "yes"}, "the gap, in eV": {"r²SCAN+rVV10": 0.35, "PBEsol": 0.41, "LDA": 0.33, "HSE06": 0.4, "dielectric-dependent hybrid": 0.55, "methods_agree_on_the_sign": "yes"}}, "r²SCAN+rVV10_structure": {"cell_A": [[3.923, 3.923, 0.0], [3.923, -3.923, 0.0], [0.0, 0.0, -7.481]], "fractional_positions": {"Ca": "0.9869 0.9529 0.5000; 0.9975 0.0376 0.0000; 0.4975 0.4624 0.5000; 0.4869 0.5471 0.0000", "Ti": "0.9783 0.4941 0.7455; 0.9783 0.4941 0.2545; 0.4783 0.0059 0.7545; 0.4783 0.0059 0.2455", "O": "0.0872 0.5237 0.5000; 0.9302 0.4805 0.0000; 0.2994 0.2873 0.7907; 0.4302 0.0195 0.5000; 0.2994 0.2873 0.2093; 0.5872 0.9763 0.0000; 0.2214 0.7935 0.7919; 0.2214 0.7935 0.2081; 0.7994 0.2127 0.7093; 0.7214 0.7065 0.7081; 0.7994 0.2127 0.2907; 0.7214 0.7065 0.2919"}}, "notes_on_the_results": {"doubts": ["In r²SCAN+rVV10, PBEsol and the LDA the cell is polar, so its permittivity may be a frozen ferroelectric's, and far from that at room temperature."]}, "run_times": ["a search with the learned potential PET-MAD, 2 runs (20 atoms): 93 s each on 16 vCPUs (AMD EPYC).", "PBEsol relaxation in VASP, 6 runs (20 atoms): 103 to 200 s each on 16 vCPUs (AMD EPYC, Intel Xeon).", "PBEsol forces on displaced atoms in VASP, 4 runs (20 atoms): 582 to 1,014 s each on 16 vCPUs (AMD EPYC).", "r²SCAN+rVV10 relaxation in VASP, 2 runs (20 atoms): 628 to 630 s each on 16 vCPUs (AMD EPYC).", "PBEsol permittivity and Born charges by perturbation theory in VASP, 3 runs (20 atoms): 659 to 872 s each on 16 vCPUs (AMD EPYC).", "r²SCAN+rVV10 forces on displaced atoms in VASP, 7 runs (20 atoms): 423 to 1,066 s each on 16 vCPUs (AMD EPYC, Intel Xeon).", "r²SCAN+rVV10 relaxation under constant forces in VASP (20 atoms): 808 s on 16 vCPUs (AMD EPYC).", "r²SCAN+rVV10 levels on a fine mesh in VASP (20 atoms): 327 s on 16 vCPUs (AMD EPYC).", "PBEsol relaxation under constant forces in VASP (20 atoms): 233 s on 16 vCPUs (AMD EPYC).", "PBEsol levels on a fine mesh in VASP, 3 runs (20 atoms): 107 to 163 s each on 16 vCPUs (AMD EPYC, Intel Xeon).", "LDA relaxation in VASP, 2 runs (20 atoms): 141 to 226 s each on 16 vCPUs (AMD EPYC).", "LDA forces on displaced atoms in VASP, 4 runs (20 atoms): 151 to 623 s each on 16 vCPUs (AMD EPYC).", "LDA permittivity and Born charges by perturbation theory in VASP (20 atoms): 582 s on 16 vCPUs (AMD EPYC).", "LDA relaxation under constant forces in VASP (20 atoms): 119 s on 16 vCPUs (Intel Xeon).", "LDA levels on a fine mesh in VASP (20 atoms): 127 s on 16 vCPUs (AMD EPYC).", "HSE06 single point in VASP, 2 runs (20 atoms): 407 to 455 s each on 32 vCPUs (AMD EPYC, Intel Xeon).", "dielectric-dependent hybrid single point in VASP (20 atoms): 350 s on 32 vCPUs (AMD EPYC)."]}